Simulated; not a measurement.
{"formula": "Ag6TeS2", "space_group": "C2/m", "property": "relaxed structure and formation energy", "method": {"name": "r²SCAN+rVV10", "program": "dft"}, "notes": ["A learned potential took the relaxation's first steps, and DFT finished it. No distortion of lower symmetry was looked for, except any that an order of spins or orbitals brings, so the crystal may be unstable against one.", "The values with spin–orbit coupling rest on a further run, with no atom moved. All the others leave it out.", "The hull is built from a list of measured and predicted phases of these elements, in the same method. Most of those were relaxed by a learned potential and then loosely by DFT, which in a few left the potential's cell as it was.", "In our tests the cohesive energies of 22 transition metals missed by 0.4 eV per atom on average, and a compound carries its elements' errors in proportion.", "A label such as Ag1 counts that element's sites, in the structure's order.", "The formation energy is relative to fcc Ag, trigonal Te and orthorhombic S₈.", "r²SCAN+rVV10 puts Cu's and Ag's filled d levels too high, so such a compound's gap is typically 0.6 to 1.1 eV too narrow, and can close."], "caution": "Some of these results are doubtful; see the notes after them.", "structure": {"cell": {"a": 13.109, "b": 4.319, "c": 8.435, "beta": 114.26}, "sites": [["Ag", "4i", 0.0557, 0, 0.3444], ["Ag", "4i", 0.2951, 0, 0.4282], ["Ag", "4i", 0.356, 0, 0.8289], ["Te", "2a", 0, 0, 0], ["S", "4i", 0.1495, 0, 0.6639]], "relaxed_in": "r²SCAN+rVV10", "before_relaxation": {"source": "a calculated one from the Alexandria database", "space_group": "C2/m", "cell": {"a": 13.253, "b": 4.42, "c": 8.771, "beta": 115.81}, "sites": [["Ag", "4i", 0.049, 0, 0.3351], ["Ag", "4i", 0.2962, 0, 0.4294], ["Ag", "4i", 0.3581, 0, 0.8272], ["Te", "2a", 0, 0, 0], ["S", "4i", 0.1496, 0, 0.6498]]}}, "values": {"formation_energy_eV_per_atom": 0.027, "energy_above_hull_meV_per_atom": 125, "cohesive_energy_eV_per_atom": 3.05, "band_gap_eV": 0.0, "states_at_fermi_level_per_eV_per_atom": 0.014, "unenhanced_sommerfeld_coefficient_mJ_per_K2_per_mol_of_atoms": 0.03, "density_g_per_cm3": 6.4, "volume_Å3_per_atom": 24.19, "magnetic_order": "none", "formation_energy_with_spin_orbit_eV_per_atom": 0.03, "band_gap_with_spin_orbit_eV": 0.0, "states_at_fermi_level_with_spin_orbit_per_eV_per_atom": 0.013, "dimensions_of_bonding": 3, "is_polar": false, "nearest_neighbours_Å": {"Ag–S": 2.46, "Ag–Te": 2.69}, "neighbours": {"Ag1": "2 S at 2.46 and 2.66 Å, 1 Te at 2.69 Å and 5 Ag (1 at 2.92, 2 at 3.01 and 2 at 3.09 Å)", "Ag2": "2 S at 2.50 Å (119° apart) and 8 Ag at 2.92 to 3.14 Å [1 more S at 3.27 Å]", "Ag3": "1 S at 2.48 Å, 2 Te at 2.84 Å and 5 Ag (2 at 3.09, 2 at 3.12 and 1 at 3.14 Å)", "Te": "6 Ag (2 at 2.69 and 4 at 2.84 Å)", "S": "5 Ag at 2.46 to 2.66 Å"}, "lowest_mixture_of_other_formulas": [{"formula": "Ag2S", "space_group": "P2_1/c", "share_of_atoms": 0.667, "formation_energy_eV_per_atom": -0.107, "structure_is_from": "the Materials Project"}, {"formula": "Ag2Te", "space_group": "P2_1/c", "share_of_atoms": 0.333, "formation_energy_eV_per_atom": -0.081, "structure_is_from": "the Materials Project"}], "energy_above_that_mixture_meV_per_atom": 125}, "notes_on_the_results": {"notes": ["The states at the Fermi level are averaged over about 0.1 eV. The mesh of k-points doesn't resolve so few, so they and the Sommerfeld coefficient are only rough.", "In a separate calculation of its elastic constants at 0 K, a strain lowered the structure's energy, so it came out mechanically unstable. These values are for it undistorted.", "Through its 1 Te and 2 S, Ag1 shares an edge with 1 Ag, and corners with 11 Ag (Ag–S/Te–Ag 68 to 180°). Through its 2 S, Ag2 shares corners with 8 Ag (Ag–S–Ag 75 to 119°). Through its 2 Te and 1 S, Ag3 shares an edge with 1 Ag, and corners with 12 Ag (Ag–Te/S–Ag 68 to 180°).", "Another structure of this formula, one from Alexandria in space group C2/c, lies 94 meV per atom below the crystal. That structure has a formation energy of −0.067 eV per atom and 21.0 Å³ per atom, and is listed with 18 atoms in its primitive cell. On its own mesh of k-points, that structure's gap is 0.3 eV in r²SCAN+rVV10 (a full calculation, which looks between those k-points, may find it up to 1 eV narrower, or closed).", "No lower state came from starting with parallel spins.", "Any gap is under 0.05 eV, as the valence and conduction bands touch or nearly do. They are at most 0.04 eV apart.", "With spin–orbit coupling any gap is at most 0.04 eV."], "on_the_method": {"known_error": "On compounds with a large volume per atom in our tests, it missed measured formation enthalpies by 0.06 eV per atom and volumes by 1.7% on average. Its competing phases and elements may have used any of our builds. Put on one zero, their energies agreed within 0.13 meV per atom in nine of ten, but about one magnetic run in fifty ended in another state."}}, "run_times": {"relaxation_and_ground_state": ["The learned potential PET-MAD, first guess at the structure, which DFT may not use (9 atoms): 13 s on 4 vCPUs (AMD EPYC).", "r²SCAN+rVV10 single point (9 atoms, 48 k-points, spin-polarised): 15 s on 4 vCPUs (AMD EPYC).", "r²SCAN+rVV10 single point, 4 runs (9 atoms): from 5 s (200 k-points, light settings) to 14 s (432 k-points) on 16 vCPUs (AMD EPYC), summing to 41 s.", "r²SCAN+rVV10 relaxation (9 atoms, 189 k-points, 8 steps): 21 s on 16 vCPUs (AMD EPYC).", "r²SCAN+rVV10 single point with band energies, 2 runs (9 atoms, 240 k-points): 7 s (bands at 10 k-points) and 17 s (bands at 264 k-points) on 16 vCPUs (AMD EPYC).", "r²SCAN+rVV10 single point with density of states (9 atoms, 108 k-points, 864-point k-mesh for the density of states): 18 s on 16 vCPUs (AMD EPYC).", "r²SCAN+rVV10+SOC single point with density of states (9 atoms, 108 k-points, 864-point k-mesh for the density of states): 2.5 min on 16 vCPUs (AMD EPYC).", "r²SCAN+rVV10+SOC single point with band energies (9 atoms, 108 k-points, bands at 9 k-points): 15 s on 16 vCPUs (AMD EPYC).", "Together these used 74 vCPU-minutes."]}}